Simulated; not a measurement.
{"formula": "CmAtBr2", "space_group": "C2/m", "property": "relaxed structure and formation energy", "method": {"name": "r²SCAN+rVV10", "program": "dft", "known_error": "On compounds of Pa to Cm in our tests, with or without rVV10, it missed over 50 measured formation enthalpies by 0.07 to 0.08 eV per atom and 147 volumes by 2.2% on average."}, "notes": ["DFT took every step of the relaxation. No distortion of lower symmetry was looked for, except any that an order of spins or orbitals brings, so the crystal may be unstable against one.", "The values with spin–orbit coupling rest on a further run, with no atom moved and the spins started along c. All the others leave it out. With Pa to Cm we haven't tested the coupling's effect on the formation energy against measurement, and it can differ much between functionals and between programs.", "The hull is built from a list of measured and predicted phases of these elements, in the same method. Most of those were relaxed by a learned potential and then loosely by DFT, which in a few left the potential's cell as it was.", "The density takes Cm's mass number as 247.", "Our list of phases has no other structure of this formula, so none was compared.", "Nearly all the compounds of At and Cm from which the hull is built are copies of like elements' compounds, so a missing competing phase is likelier than usual.", "Spin–orbit coupling, left out unless a result names it, is strong in At. In our r²SCAN tests it raised four astatides' formation energies by 0.2 eV per At atom, lowered KAtF₄'s by as much, and narrowed the astatides' gaps by up to 0.9 eV.", "The gap of a halide in r²SCAN+rVV10 is typically 25 to 35% too narrow, by our tests.", "With spin–orbit coupling a gap in r²SCAN+rVV10 is usually too narrow, so it needn't be nearer the real one than the gap without.", "r²SCAN+rVV10 can choose the wrong magnetic order, or give one to a crystal that really has none."], "structure": {"cell": {"a": 7.19, "b": 13.418, "c": 6.893, "beta": 104.36}, "sites": [["Cm", "4g", 0, 0.1673, 0], ["At", "4i", 0.235, 0, 0.2816], ["Br", "8j", 0.2678, 0.1836, 0.7572]], "relaxed_in": "r²SCAN+rVV10", "before_relaxation": {"source": "a guess, made by putting other elements into another crystal's structure, with its cell estimated from like compounds, by learned potentials and a fit to DFT's volumes", "space_group": "C2/m", "cell": {"a": 7.386, "b": 13.247, "c": 7.267, "beta": 108.32}, "sites": [["Cm", "4g", 0, 0.1705, 0], ["At", "4i", 0.2275, 0, 0.2521], ["Br", "8j", 0.2361, 0.1912, 0.762]]}}, "values": {"formation_energy_eV_per_atom": -1.747, "energy_above_hull_meV_per_atom": 41, "band_gap_eV": 2.83, "gap_is_direct": false, "least_direct_gap_eV": 2.87, "density_g_per_cm3": 6.36, "volume_Å3_per_atom": 40.26, "magnetic_order": "antiferromagnetic", "kind_of_order_is_decided_in_this_method": true, "net_moment_μB_per_formula_unit": 0.0, "formation_energy_with_spin_orbit_eV_per_atom": -1.682, "band_gap_with_spin_orbit_eV": 2.06, "dimensions_of_bonding": 2, "is_polar": false, "nearest_neighbours_Å": {"Cm–Br": 2.86, "Cm–At": 3.17}, "neighbours": {"Cm": "4 Br at 2.86 Å and 2 At at 3.17 Å [CmBr₄At₂ octahedron, angles 85 to 95°]", "At": "2 Cm at 3.17 Å (90° apart)", "Br": "2 Cm at 2.86 Å (95° apart)"}, "lowest_mixture_of_other_formulas": [{"formula": "CmBr3", "space_group": "Cmcm", "share_of_atoms": 0.667, "formation_energy_eV_per_atom": -2.057, "structure_is_by_analogy": true}, {"formula": "CmAt3", "space_group": "Cmcm", "share_of_atoms": 0.333, "formation_energy_eV_per_atom": -1.251, "structure_is_by_analogy": true}], "energy_above_that_mixture_meV_per_atom": 41}, "notes_on_the_results": {"notes": ["Through its 4 Br, Cm shares edges with 2 Cm. That count leaves out At.", "The strongest bonds, judged by their lengths, form layers, and the shortest contact between those is Br–Br at 3.92 Å.", "The formation energy is relative to antiferromagnetic distorted double hcp Cm, solid At₂ (a calculated form, as the solid has never been made) and solid Br₂.", "Astatine and curium have no stable isotopes, so this crystal is radioactive.", "The band gap is indirect, from Γ to the zone-boundary point k = (0, 1, 0.5). The least direct gap lies at Γ. Here k is in the reciprocal axes of the conventional cell."]}, "run_times": {"relaxation_and_ground_state": ["r²SCAN+rVV10 single point, 11 runs (spin-polarised): from 48 s (8 atoms, 30 k-points, light settings) to 99 s (8 atoms, 30 k-points) on 4 vCPUs (Intel Xeon), summing to 12 min.", "r²SCAN+rVV10 single point, 6 runs (16 atoms, spin-polarised, light settings): from 23 s (20 k-points) to 37 s (18 k-points) on 16 vCPUs (Intel Xeon), summing to 2.7 min.", "r²SCAN+rVV10 relaxation, unconverged (8 atoms, 30 k-points, spin-polarised, 30 steps): 6.1 min on 16 vCPUs (Intel Xeon).", "r²SCAN+rVV10 relaxation, 3 runs (8 atoms, spin-polarised): from 41 s (30 k-points, 2 steps) to 13 min (120 k-points, 16 steps) on 16 vCPUs (Intel Xeon), summing to 21 min.", "r²SCAN+rVV10 single point with band energies, 2 runs (8 atoms, 120 k-points, spin-polarised): 71 s (bands at 40 k-points) and 2.3 min (bands at 80 k-points) on 16 vCPUs (Intel Xeon).", "r²SCAN+rVV10 single point with band energies (8 atoms, 3×3×3 k-mesh, bands at 11 k-points, spin-polarised): 3.5 min on 4 vCPUs (Intel Xeon).", "r²SCAN+rVV10+SOC single point with band energies, 2 runs (8 atoms, 3×3×3 k-mesh): 2.6 min (bands at 11 k-points) and 10 min (with a search for the band edges over many further k-points) on 16 vCPUs (Intel Xeon).", "Together these used 13 vCPU-hours."]}}